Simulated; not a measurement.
{"formula": "C20H10O18Sm2", "space_group": "P-1", "property": "refractive index and optical absorption", "method": {"name": "r²SCAN+rVV10 by independent particles, moved to HSE06's gap, without excitons, local fields, phonons or spin–orbit coupling", "program": "our DFT code"}, "notes": ["Local fields, which are strong in a molecule or a molecular ion, would lower the index most along its bonds, and can halve the birefringence, though they hardly changed a carbonate's. The 4f electrons of Sm are held in the core, so every transition from or to them is missing, and the real crystal can absorb light below these onsets.", "The onsets share the error of HSE06's gap. In our tests on six semiconductors with 4f electrons in the core, HSE06's gap was narrower than the measured one, mostly an edge of absorption, by 0.35 eV on average and by up to 0.6.", "Coordinates of k are in the reciprocal axes of the conventional cell.", "The remaining notes are on the crystal's structure and ground state.", "Sm is calculated as trivalent, with its 4f electrons held in the core, so their moment and levels are left out. Its PAW file is pslibrary's, regenerated with an added f projector that was set by agreement with VASP.", "Sm's empty 4f level may really lie below the conduction band, and narrow the gap.", "The gap in r²SCAN+rVV10 is usually too narrow, unless a real 4f level lies inside it."], "values": {"refractive_index_at_long_wavelengths": 1.79, "electronic_permittivity": 3.22, "refractive_index_at_589_nm": 1.84, "refractive_index_at_589_nm_by_polarisation": {"at 41° from c": 1.66, "at 29° from a": 1.89, "at 29° from b": 1.96}, "birefringence_at_long_wavelengths": 0.266, "birefringence_at_589_nm": 0.307, "abbe_number": 21, "onset_of_direct_absorption_at_1_per_μm_eV": 3.81, "onset_above_band_gap_eV": 0.02, "onset_of_direct_absorption_at_10_per_μm_eV": 3.85, "direct_absorption_at_589_nm_per_μm": 0, "efficiency_of_an_ideal_solar_cell_0.5_μm_thick_by_direct_absorption_percent": 0.2}, "structure": {"cell": {"a": 6.302, "b": 9.28, "c": 9.369, "alpha": 88.14, "beta": 73.75, "gamma": 76.63}, "sites": [["Sm", "2i", 0.1504, 0.0593, 0.2806], ["H", "2i", 0.0217, 0.4228, 0.2598], ["H", "2i", 0.1776, 0.0734, 0.8136], ["H", "2i", 0.3185, 0.0088, 0.6559], ["H", "2i", 0.2079, 0.5637, 0.3651], ["H", "2i", 0.3084, 0.3413, 0.9], ["C", "2i", 0.1599, 0.6257, 0.8532], ["C", "2i", 0.3101, 0.2733, 0.4137], ["C", "2i", 0.332, 0.5638, 0.9322], ["C", "2i", 0.3358, 0.5359, 0.4247], ["C", "2i", 0.3454, 0.7981, 0.413], ["C", "2i", 0.3917, 0.4104, 0.9457], ["C", "2i", 0.3918, 0.8235, 0.9803], ["C", "2i", 0.4075, 0.3892, 0.4604], ["C", "2i", 0.4271, 0.6463, 0.4632], ["C", "2i", 0.4405, 0.656, 0.9877], ["O", "2i", 0.0816, 0.5259, 0.8003], ["O", "2i", 0.0988, 0.7598, 0.8369], ["O", "2i", 0.1452, 0.3133, 0.357], ["O", "2i", 0.153, 0.8756, 0.486], ["O", "2i", 0.1648, 0.0448, 0.7189], ["O", "2i", 0.2172, 0.8983, 0.0704], ["O", "2i", 0.3904, 0.1384, 0.4285], ["O", "2i", 0.4546, 0.8407, 0.293], ["O", "2i", 0.4612, 0.1243, 0.1116]], "relaxed_in": "r²SCAN+rVV10", "starting_structure": "a measured one from the Crystallography Open Database"}, "ground_state": {"method": "r²SCAN+rVV10", "program": "our DFT code", "energy_above_hull_meV_per_atom": 132, "magnetic_order_without_4f_moments": "none"}, "notes_on_the_results": {"notes": ["Every transition is moved up by 0.96 eV, which makes the least direct gap 3.81 eV, as in HSE06. That is also its band gap, to within 0.02 eV.", "The transition across r²SCAN+rVV10's least direct gap, at the zone-boundary point k = (0.5, 0, 0), is weak: its Kane energy 2|p|²/m is 0.35 eV, as a mean over polarisations. The first transition at that point whose mean Kane energy is 1 eV or more lies 1.60 eV higher. But absorption is strong just above that gap, so the transition across the least direct gap doesn't describe the edge.", "Some polarisation reaches 1 per μm at 3.81 eV, and at 4.18 eV all of them do, a spread of 0.38 eV. The first polarisation lies at 29° from b and the last at 45° from c, 69° apart. In between, the strongest absorption falls back to 1.6 per μm, at 4.07 eV.", "Up to 11 eV, the mean ε₂, smoothed, has 5 peaks, of which the lowest in energy and the most prominent are 1.1 at 3.9 eV, 2.5 at 5.2 eV, 1.9 at 6.4 eV and 2.4 at 7.7 eV."], "on_the_method": {"known_error": "We have no test with 4f electrons held in the core, and in our tests on 54 other crystals with direct gaps over 1.2 eV, it missed the refractive index measured below the gap by 3% on average."}}, "run_times": {"this_property": ["Our DFT code, HSE06 single point with band energies (50 atoms, 24 k-points, bands at 4 k-points): 6.1 min on 32 vCPUs (AMD EPYC).", "Our DFT code, r²SCAN+rVV10 single point with independent-particle optics, 2 runs (50 atoms, 45 k-points): 39 s (1 k-point for the optics, 81 empty bands) and 8.0 min (133 empty bands) on 16 vCPUs (AMD EPYC).", "Together these used 5.5 vCPU-hours."]}}